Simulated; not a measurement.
{"material": "amorphous Ti₀.₇Hf₀.₃O₁.₇₁N₀.₁₉ on 4H-SiC", "family": "amorphous insulators on GaN and silicon carbide", "design": {"channel": "4H-SiC", "host": "Ti", "guest": "Hf", "share": 0.3, "nitrogen": 0.1}, "what": "band alignment of amorphous Ti₀.₇Hf₀.₃O₁.₇₁N₀.₁₉ on 4H-SiC(0001)", "method": "The line-up is the mean of 10 stacks in r²SCAN, and the insulator's edges are the median of 6 vibrating cells in dielectric-dependent PBE0. All were quenched with the learned potential PET-MAD. The channel's edges are HSE06's, with spin–orbit coupling. The code is our DFT code, but for the channel's lattice and spin–orbit shift and the permittivity, which are VASP's. The interfaces are abrupt, with no interlayer. A stack has a gap if r²SCAN gives it over 0.3 eV at its one k-point. The others are averaged in, and the barriers are unsound if they are the majority. VASP is version 6.6.1, in our patched build r9 for the channel, and our patched build r10 for the permittivity. Stacks and cells of the glass are tested by their structures, with limits of our own, and those that fail are left out of the means. A stack fails if no chain of bonds leads through its insulator, if it holds a molecule of N₂, or if it partly crystallised. A cell of the glass fails for either of the last two reasons, and also counts as partly crystallised if neighbouring cations' bond-order vectors q₆ overlap by over 0.5 on average. One with a bond between two anions is also run in r²SCAN on 2×2×2 k-points, and fails unless it has a gap of at least 0.5 eV there. Any that fail several tests are counted under only one. The method's own check against measurements was made without these tests. In 2 of the 6 cells of the glass that count, the conduction edge passes over a different number of empty levels in the snapshot than at rest, so its shift with the vibrations is partly a change of level. PET-MAD gives forces in two ways, as the gradient of its energy and by a quicker direct prediction, which needn't agree with it. The glass alone was quenched with the gradient. The stacks, and the glasses in the method's own check against measurements, were quenched with the direct forces. On average, the middles of the stacks' films are 96% as dense as the glass. The optical permittivity is from r²SCAN in VASP.", "check_against_measurements": {"summary": "Barriers for holes were compared with 18 photoemission values from three groups, mostly of simple oxides on GaN. A change of insulator within one group's values was 0.63 eV off, against 1.03 eV for predicting no change, but among the metal oxides alone it was hardly better than predicting no change. Barriers for electrons failed the same check (1.6 eV off, no better than no change), and oxynitrides, the interface's own dipole and the other properties are unchecked.", "properties": {"barrier for holes": {"bar": "missed, with an error in a change of 0.63 eV, where 0.5 was allowed and predicting no change gives 1.03", "least_change_taken_as_resolved": "0.65 eV"}}, "failed": {"barrier for electrons": "an error in a change of 1.63 eV, against a bar of 0.50 and 1.60 for predicting no change"}}, "known_limit": "Against 12 measured cases on GaN and SiC, ten of this method's conduction edges were within about 0.8 eV, as often high as low. MgO's was about 3 eV too low, and that of an oxide of Al and Ti 1.5 eV too high. So a change in the barrier for electrons between insulators was no better than predicting none.", "caveats": ["By our own rule, a cell is partly crystallised if its cations' strongest Bragg peak is over half a perfect crystal's. Glassy ones have 0.15 to 0.4 of it, and some lie between.", "The hybrid's gaps of these glasses can miss those of real films by about 2 eV either way. Silica's is 9.9 eV against a measured 8.9 (Afanas'ev and Stesmans, 2000), and MgO's barriers on GaN are 2.3 eV for holes and 0.1 for electrons, against a measured 1.2 and 2.8 (Supardan and colleagues, 2019)."], "percent_of_stacks_with_a_gap": 100.0, "channel_gap_ev": 3.137, "values": {"electron_barrier_ev": -0.397, "hole_barrier_ev": 1.513, "insulator_gap_ev": 4.253, "density_g_cm3": 5.169, "optical_permittivity": 4.882}, "standard_errors_of_sampling": {"electron_barrier_ev": 0.093, "hole_barrier_ev": 0.087, "insulator_gap_ev": 0.08, "density_g_cm3": 0.059, "optical_permittivity": 0.058}, "tests_of_the_structures": {"stacks": {"calculated": 10, "passed": 10}, "cells_of_the_glass": {"calculated": 6, "passed": 6}}, "definitions": "The barrier for holes is the channel's valence edge less the insulator's, and that for electrons is the insulator's conduction edge less the channel's. By our own rule, the glass's valence edge passes over one filled level for every 20 anions, which in oxides usually puts it 0.2 to 0.7 eV under the highest, and with nitrogen can put it further. Its conduction edge passes over up to as many empty levels that are spread over fewer than ten atoms.", "run_times": ["r²SCAN and HSE06 on the channel's crystal in our DFT code (8 atoms): 8 s on 16 vCPUs (Intel Xeon).", "melt and quench of the insulator on the channel with PET-MAD, 10 runs (275 atoms): 586 to 1,307 s each on 16 vCPUs (AMD EPYC, Intel Xeon).", "r²SCAN relaxation of the stack in our DFT code, 10 runs (371 atoms): 174 to 463 s each on 16 vCPUs (AMD EPYC, Intel Xeon).", "melt, quench and vibrations of the glass with PET-MAD, on its energy's gradient, 6 runs (105 atoms): 2,500 to 2,729 s each on 4 vCPUs (Intel Xeon).", "r²SCAN relaxation of the glass in our DFT code, 6 runs (105 atoms): 163 to 326 s each on 16 vCPUs (AMD EPYC).", "levels of the glass in our DFT code, once with HSE06 and twice with dielectric-dependent PBE0, 6 runs (105 atoms): 352 to 493 s each on 16 vCPUs (AMD EPYC)."]}